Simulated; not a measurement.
{"formula": "CaZn3Sn4O12", "space_group": "Im-3", "property": "relaxed structure and formation energy", "method": {"name": "r²SCAN", "program": "dft", "known_error": "On oxides and halides in our tests, it missed measured formation enthalpies by 0.07 eV per atom and volumes by 1% on average. Its competing phases and elements may have used any of our builds. Put on one zero, their energies agreed within 0.13 meV per atom in nine of ten, but about one magnetic run in fifty ended in another state."}, "notes": ["A learned potential took the relaxation's first steps, and DFT finished it. No distortion of lower symmetry was looked for, except any that an order of spins or orbitals brings, so the crystal may be unstable against one.", "The values with spin–orbit coupling rest on a further run, with no atom moved. All the others leave it out.", "The hull is built from a list of measured and predicted phases of these elements, in the same method. Most of those were relaxed by a learned potential and then loosely by DFT, which in a few left the potential's cell as it was.", "The formation energy is relative to fcc Ca, hcp Zn, grey Sn and O₂ molecules.", "Our list of phases has no other structure of this formula, so none was compared.", "The gap of an oxide of Zn, Cd, In or tetravalent Sn in r²SCAN is often half the real one."], "values": {"formation_energy_eV_per_atom": -1.883, "energy_above_hull_meV_per_atom": 73, "cohesive_energy_eV_per_atom": 4.56, "band_gap_eV": 2.02, "gap_is_direct": true, "least_direct_gap_eV": 2.02, "density_g_per_cm3": 6.52, "volume_Å3_per_atom": 11.49, "magnetic_order": "none", "formation_energy_with_spin_orbit_eV_per_atom": -1.879, "band_gap_with_spin_orbit_eV": 2.02, "least_direct_gap_with_spin_orbit_eV": 2.02, "dimensions_of_bonding": 3, "is_polar": false, "nearest_neighbours_Å": {"Zn–O": 2.03, "Sn–O": 2.06, "Ca–O": 2.72}, "neighbours": {"Ca": "12 O at 2.72 Å [CaO₁₂ icosahedron]", "Zn": "4 O at 2.03 Å [ZnO₄ square, angles 84 to 96°]", "Sn": "6 O at 2.06 Å [SnO₆ octahedron]", "O": "1 Zn at 2.03 Å, 2 Sn at 2.06 Å and 1 Ca at 2.72 Å"}, "shortest_distances_of_other_pairs_Å": {"Ca–Sn": 3.34, "Zn–Sn": 3.34, "Ca–Zn": 3.86, "Zn–Zn": 3.86, "Sn–Sn": 3.86}, "lowest_mixture_of_other_formulas": [{"formula": "SnO2", "space_group": "P4_2/mnm", "share_of_atoms": 0.45, "formation_energy_eV_per_atom": -1.869, "structure_is_from": "the Materials Project"}, {"formula": "ZnO", "space_group": "P6_3mc", "share_of_atoms": 0.3, "formation_energy_eV_per_atom": -1.636, "structure_is_from": "the Materials Project"}, {"formula": "CaSnO3", "space_group": "Pnma", "share_of_atoms": 0.25, "formation_energy_eV_per_atom": -2.5, "structure_is_from": "the Materials Project"}], "energy_above_that_mixture_meV_per_atom": 73}, "structure": {"cell": {"a": 7.718}, "sites": [["Ca", "2a", 0, 0, 0], ["Zn", "6b", 0, 0.5, 0.5], ["Sn", "8c", 0.25, 0.25, 0.25], ["O", "24g", 0, 0.1765, 0.3051]], "relaxed_in": "r²SCAN", "before_relaxation": {"source": "a calculated one from the Open Quantum Materials Database", "space_group": "Im-3", "cell": {"a": 7.743}, "sites": [["Ca", "2a", 0, 0, 0], ["Zn", "6b", 0, 0.5, 0.5], ["Sn", "8c", 0.25, 0.25, 0.25], ["O", "24g", 0, 0.1758, 0.3051]]}}, "notes_on_the_results": {"notes": ["Through its 12 O, Ca shares faces with 8 Sn, and edges with 6 Zn. Through its 4 O, Zn shares edges with 2 Ca, and corners with 8 Sn. Through its 6 O, Sn shares faces with 2 Ca, and corners with 6 Zn and 6 Sn (Sn–O–Sn 140°).", "No moments survive from a start with parallel spins.", "The band gap is direct, at Γ."]}, "run_times": {"relaxation_and_ground_state": ["The learned potential PET-MAD, first guess at the structure, which DFT may not use (20 atoms): 18 s on 4 vCPUs (AMD EPYC).", "r²SCAN single point, 3 runs (20 atoms): from 5 s (3×3×3 k-mesh) to 13 s (6×6×6 k-mesh) on 4 vCPUs (AMD EPYC), summing to 29 s.", "r²SCAN relaxation (20 atoms, 4×4×4 k-mesh, 5 steps): 14 s on 4 vCPUs (AMD EPYC).", "r²SCAN single point with band energies, 2 runs (20 atoms, 4×4×4 k-mesh): 7 s (bands at 2 k-points) and 15 s (bands at 21 k-points) on 4 vCPUs (AMD EPYC).", "r²SCAN+SOC single point with band energies (20 atoms, 3×3×3 k-mesh, bands at 7 k-points): 5 s on 16 vCPUs (AMD EPYC).", "Together these used 6.9 vCPU-minutes."]}}